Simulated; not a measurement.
{"formula": "ZnFe2O4", "space_group": "Fd-3m", "property": "band gap and magnetic moments under pressure", "method": {"name": "r²SCAN+U (U = 2.5 eV on Fe), from cells of slightly less and more volume with the shape and atoms relaxed, at 0 K", "program": "dft", "known_error": "In our tests of r²SCAN on nine mostly stiff crystals without moments, the gap's dE/d ln V was on average 1.0 eV from the measured one and its dE/dP 7 meV per GPa, though a soft crystal's error per GPa can be many times that, and those tests say nothing of a magnet's slopes."}, "notes": ["The remaining notes are on the crystal's structure and ground state.", "In our tests on oxides, the gap in r²SCAN with a U missed measured ones by 0.5 eV on average, and was about as often too wide as too narrow.", "r²SCAN+U can choose the wrong magnetic order, or give one to a crystal that really has none."], "values": {"gap_slope_with_pressure_meV_per_GPa": -9.3, "gap_slope_with_log_volume_eV": 1.72, "least_direct_gap_slope_with_log_volume_eV": 1.75, "log_moment_slope_with_log_volume": 0.05, "hydrostatic_bulk_modulus_GPa": 185}, "measured": ["The measured bulk modulus is 174 GPa, with its pressure derivative fixed at 4, by high-pressure x-ray diffraction (Greenberg et al., High Pressure Research, 2009).", "A bulk modulus that is fitted to volumes under pressure depends on how fast the fit lets it rise with pressure, and can be off by several per cent. At room temperature it also tends to lie below its value at 0 K.", "Measured: bulk modulus 174 GPa (powder, synchrotron X-ray diffraction in He or Ne).", "Measured: bulk modulus 178 GPa (spinel, powder, 298 K, isothermal, 3rd-order Birch-Murnaghan fit, K' free, high-pressure X-ray diffraction)."], "structure": {"origin_choice": 2, "cell": {"a": 8.449}, "sites": [["Zn", "8a", 0.125, 0.125, 0.125], ["Fe", "16d", 0.5, 0.5, 0.5], ["O", "32e", 0.26, 0.26, 0.26]], "relaxed_in": "r²SCAN+U (U = 2.5 eV on Fe)", "starting_structure": "a measured one from the Crystallography Open Database"}, "ground_state": {"method": "r²SCAN+U", "program": "dft", "energy_above_hull_meV_per_atom": 0, "band_gap_eV": 1.89, "magnetic_order": "antiferromagnetic"}, "notes_on_the_results": {"notes": ["With 2% less and more volume (steps of 0.02 in ln V), and the shape and atoms relaxed, in the same magnetic order, the pressure changes by +3.85 and −3.53 GPa, which is a bulk modulus of 185 GPa.", "The r²SCAN+U gap changes by −36 meV when squeezed and by +33 meV when stretched, so dE/d ln V is 1.72 eV and dE/dP is −9.3 meV per GPa.", "The least direct gap changes by −37 meV when squeezed and by +33 meV when stretched, so its dE/d ln V is 1.75 eV and its dE/dP is −9.5 meV per GPa.", "The integral of the spin density's size, which is 1.36 μB per atom, changes by −0.11% when squeezed and by +0.10% when stretched, so d ln m/d ln V is 0.05."]}, "run_times": {"this_property": ["r²SCAN+U relaxation in a fixed cell, 5 runs (28 atoms, 150 k-points, spin-polarised): from 21 s (2 steps) to 44 s (3 steps) on 16 vCPUs (AMD EPYC), summing to 2.8 min.", "r²SCAN+U single point with band energies, 3 runs (28 atoms, 150 k-points, bands at 16 k-points, spin-polarised): 20 to 26 s each on 16 vCPUs (AMD EPYC), summing to 70 s.", "Together these used 63 vCPU-minutes."]}}